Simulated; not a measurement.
{"formula": "TiO2", "space_group": "P4_2/mnm", "property": "point defect", "of": {"defect": "Ga on Ti's site"}, "method": {"name": "r²SCAN supercell at one k-point, searched from several starting structures in PBEsol, corrected for its size, and set against HSE06's band edges, with the energies of the states that are stable or nearly so from a larger supercell of 192 atoms", "program": "VASP 6.6.1, with our DFT code for the band edges and the permittivity, and pydefect 0.10.1 for the correction", "known_error": "Twenty-four acceptors' levels were 0.26 eV from measured ones on average, and mostly too deep, and localised holes were up to 0.8 eV too deep; formation energies were 0.5 eV off for Schottky and Frenkel pairs, nearly all in halides, and a like calculation of neutral oxygen vacancies was 0.8 eV off; those tests had no larger supercell, with which 21 acceptors' error fell from 0.22 to 0.16 eV."}, "notes": ["The remaining notes are on the crystal's structure and ground state.", "A real form can lie above another if it is made at high pressure or temperature. DFT can also misrank two forms, as r²SCAN puts rutile above anatase, and hcp Co above bcc.", "The gap in r²SCAN is typically 20 to 30% too narrow, by our tests."], "caution": "Some of these results are doubtful; see the notes after them.", "structure": {"cell": {"a": 4.597, "c": 2.954}, "sites": [["Ti", "2a", 0, 0, 0], ["O", "4f", 0.3046, 0.3046, 0]], "relaxed_in": "r²SCAN", "starting_structure": "a measured one from the Crystallography Open Database"}, "values": {"host_band_gap_eV": 3.38, "stable_charges": [1, 0, -1], "transition_levels": [{"charges": "+1/0", "above_valence_band_eV": null, "below_conduction_band_eV": null}, {"charges": "0/-1", "above_valence_band_eV": 0.14, "below_conduction_band_eV": 3.24, "kind": "hole localised at the defect"}], "formation_energy_with_fermi_level_at_valence_band_top_eV": {"+1": 1.88, "0": 1.95, "-1": 2.08}, "formation_energy_with_fermi_level_in_mid_gap_eV": 0.39, "growth_for_these_energies": {"favours_the_defect": "most", "chemical_potentials_from_elements_at_0_K_eV": {"Ga": -3.57, "Ti": -7.74}, "in_equilibrium_with": ["O₂ gas at 1000 K and 1 bar", "solid Ga₂O₃ from the Materials Project"]}, "unpaired_electrons": {"+1": 0, "0": 1, "-1": 0}}, "ground_state": {"method": "r²SCAN", "program": "our DFT code", "energy_above_hull_meV_per_atom": 14, "magnetic_order": "none"}, "notes_on_the_results": {"notes": ["Charges from +1 to −1 were calculated, in a supercell of 78 atoms whose images lie 9.7 Å apart. There, at one mean-value k-point, away from Γ, VASP relaxed twelve defect structures with PBEsol, and then, with r²SCAN, the best at each charge that the defect held. A relaxation stops, often at its first step in the second functional, once it is predicted to gain under 4 meV more in the first or 8 meV in the second, and that gain is counted. One that runs out of steps may have up to 50 meV left. The size correction (after Kumagai and Oba) uses a static permittivity of over 200.", "Aligned by the mean electrostatic potential, HSE06's valence-band top lies 0.62 eV below r²SCAN's, and its conduction-band bottom 0.57 eV above r²SCAN's, whose gap is 2.19 eV with the supercell's settings. Unless it is said below, a deep level stays put while those edges move, so its depth changes by that edge's shift.", "With r²SCAN, VASP also relaxed the states that are stable or nearly so in a larger supercell, of 192 atoms whose images lie 13.0 Å apart, and corrected them likewise. That changed their energies by +0.05 eV at +1, 0.00 eV at 0 with the hole trapped and +0.03 eV at −1. The results include those changes, while the structures and any other state's energy are the first cell's. Counting from the valence-band top, the first cell alone gave (+1/−1) at 0.11 eV.", "The level (+1/0) isn't settled, since if the localised hole comes out too deep, it comes out too near the valence band. The crossing (+1/−1) doesn't depend on that, and lies 0.10 eV above the valence-band top. At the level (0/−1) the hole is localised on a single O (one with 1 Ga and 2 Ti neighbours). Its energy is taken from the orbital that it empties, in the distorted cell with that orbital filled, since r²SCAN would spread it out, and moves with the valence-band top from r²SCAN to HSE06.", "At a charge of −1, it has 6 O at 1.97 Å, where Ti had 6 O at 1.95 to 1.98 Å. At a charge of +1, it has 6 O at 1.85 to 2.08 Å, where Ti had 6 O at 1.95 to 1.98 Å, and lies 0.3 Å off the site, and one O atom has moved 0.9 Å off its site. At a charge of 0 the defect has the localised hole. 66% of its orbital is on one O. The O's 2 bonds to Ti, of 1.88 to 1.96 Å, lengthen by between 0.15 and 0.20 Å, and its bond to Ga, of 1.97 Å, lengthens by 0.02 Å.", "These further numbers aren't settled. The distortion that traps the hole costs 0.99 eV, so that its light would peak at 2.25 eV.", "These numbers aren't settled, and are only for information. Counted from the valence-band top, the runs put the level (+1/0) at 0.06 eV.", "O₂ is taken as no richer than at 1000 K and 1 bar, and all else is at 0 K. With the Fermi level less than 1.30 eV below the conduction-band bottom its energy is below zero, so it would form until it had pushed the Fermi level back.", "The charge 0 is stable by only 0.04 eV, which is within this method's error, so it may not be stable at all. This Ga has no valence electron left to give once the defect's charge is −1, so at +1 the further holes are on the host's atoms, some of which may have formed a new bond. Only the nearest neighbours are listed, so longer bonds may be left out. In such a compound of Ti, HSE06's gap may be too wide as well as too narrow, and the levels' depths err with it. The edges' error also passes into the formation energies of charged states, and of those with a shallow or localised carrier.", "The remaining notes are on the crystal's structure and ground state.", "The crystal lies 14 meV per atom above another structure of this formula, a measured one (COD 7206075) in space group I4_1/amd."]}, "run_times": {"this_property": ["Our DFT code, r²SCAN single point (6 atoms, 144 k-points): 5 s on 4 vCPUs (AMD EPYC).", "Our DFT code, HSE06 single point with band energies (6 atoms, 200 k-points, bands at 3 k-points): 17 s on 16 vCPUs (AMD EPYC).", "Our DFT code, r²SCAN single point with band energies (6 atoms, 490 k-points, bands at 4 k-points): 9 s on 4 vCPUs (Intel Xeon).", "Our DFT code, r²SCAN DFPT Γ-point phonons, permittivity and Born charges with their ground state (6 atoms, 216 k-points, 216-point k-mesh for the density and further k-points of its own for the field's response): 23 s on 4 vCPUs (AMD EPYC).", "Our DFT code, r²SCAN DFPT Γ-point phonons with their ground state (6 atoms, 882 k-points): 14 s on 16 vCPUs (AMD EPYC).", "pydefect, finite-size charge corrections, 17 runs: 2 to 4 s each on 4 vCPUs, summing to 39 s.", "Its runs, timed or not, include those on the perfect crystal, and any on an element, but not those behind its hull of competing phases."]}}